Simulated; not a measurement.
{"material": "amorphous SiO₂/largely crystalline HfO₂ with an oxide layer of 75% Ba and 25% V", "family": "dipole layers between amorphous silica and largely crystalline hafnia", "design": {"dopant": "V", "codopant": "Ba", "share": 75}, "added_cations_1e14_per_cm2": {"Ba": 5.44, "V": 1.81}, "method": "Learned potentials made this structure. NEP89 quenched the two films, and PET-MAD relaxed them, and then, with every mass set to 25 u, melted the middle of the stack at 5000 K, held it at 3200 K for 4.5 ps, cooled it to 1400 K in 9 ps and then to 100 K, and relaxed it. r²SCAN at 500 eV (PAW, Γ point, dipole correction) then relaxed it for up to 12 steps, towards 0.12 eV/Å. Atoms tagged 0 stayed where the potentials put them, and those tagged 2 moved as one body. The undoped stacks' and crystalline oxides' values were calculated beforehand in the DFT code, with the same PAW files. A threshold shift is the vacuum step of a blank, which is the same stack with a layer of HfO₂, less this stack's.", "check_against_measurements": "This method missed its check: for six elements, differences between mean shifts were 0.32 V off, where 0.25 was allowed and predicting no change gives 0.44. That supports a large change's direction, and not its size. The other quantities are unchecked. No measured shift was compared for Ba. No measured shift was compared for V.", "limits": "There is no silicon channel, gate metal or fixed charge, and the layer was put at the interface by hand. The potentials have no explicit long-range electrostatics. PET-MAD's energies favour large dipoles more than r²SCAN's do, so it probably exaggerates differences between layers. The slab's free faces can set its gap. The melt's height is fixed by an assumed volume for each oxide, which the added thickness mostly repeats.", "note": "This is one small glass. Its step scatters from glass to glass by 0.6 to 1.2 V, depending on the layer, so only the mean of many is a prediction. A state's shares are as the DFT code divides it among the atoms, and another division would give other shares.", "zero_of_the_shifts": "The blank only adds HfO₂ to HfO₂, which should shift nothing, yet its vacuum step lies 0.26 ± 0.05 V from that of the stack with no layer, for an unknown cause. So the zero of these shifts is unsure by about that much, and those from the blank were mostly more negative than the measured ones.", "threshold_shift_of_all_cells_V": {"mean": -1.229, "standard_error": 0.091, "cells": 128, "mean_from_the_stack_with_no_layer": -0.965}, "r2SCAN": {"vacuum_step_hafnia_less_silica_eV": 0.453, "slab_gap_eV": 2.528, "highest_filled_state_shares": {"O": 0.95, "Si": 0.0, "Hf": 0.05, "Ba": 0.0, "V": 0.0}, "lowest_empty_state_shares": {"O": 0.28, "Si": 0.0, "Hf": 0.02, "Ba": 0.01, "V": 0.69}, "threshold_shift_V": -2.097, "largest_force_left_eV_per_angstrom": 0.966, "dopants": {"Ba": {"effective_coordination_number": 5.7, "oxygen_bond_angstrom": 2.697, "share_of_its_oxygens_on_Si": 0.36, "share_of_its_oxygens_on_Hf": 0.61}, "V": {"effective_coordination_number": 3.73, "oxygen_bond_angstrom": 1.695, "share_of_its_oxygens_on_Si": 0.25, "share_of_its_oxygens_on_Hf": 0.38}}, "Si_O_Si_bridges": 44, "oxygens_on_one_Si": 8, "O_O_bonds": 0}, "structure_from_the_learned_potentials": {"cell_angstrom": [10.5, 10.5, 30.0], "elements": "O O O O O O Si Si Si O O O Si O Si Si Si Si O O O O O Si O O O Si O O Si O O O Si O O O Si O O Si O O O O O Si Si O Si O O O O O Si O O Si O Si O Si Si Si O O Si O O O O Hf Hf O Hf Hf O O Hf O O O Hf O O O O O O O Hf O Hf O O O O O Hf Hf O O O Hf Hf Hf O Hf O Hf O O O Hf O Hf O O O O O Hf O O O O O Hf O O Hf O Hf O O O Hf O O Hf Hf O O Ba O Ba O Ba O O O Ba Ba O V O Ba O V O O", "tags": "1100110000001101000110000111010110110110110000010000101110000101010101111222211212222121212221212122212221121111211212122121111222121111111122121111111111111111111", "positions_angstrom": [[9.773, 7.596, 12.478], [1.142, 4.742, 12.486], [2.245, 6.961, 6.125], [9.739, 0.756, 5.339], [3.172, 5.817, 11.052], [5.896, 9.724, 10.77], [4.377, 3.445, 6.907], [8.325, 4.834, 6.687], [2.793, 5.748, 7.054], [3.972, 4.904, 6.274], [1.731, 2.239, 8.977], [9.006, 8.667, 5.666], [4.487, 0.085, 14.917], [3.228, 10.348, 13.827], [6.05, 4.673, 8.915], [7.485, 10.02, 10.956], [5.438, 9.182, 6.743], [8.047, 7.608, 6.464], [8.058, 1.578, 7.11], [1.865, 7.291, 12.9], [3.973, 8.124, 10.294], [2.16, 9.079, 7.876], [0.265, 2.458, 6.915], [9.608, 6.411, 8.698], [4.755, 3.789, 8.467], [6.922, 3.531, 9.77], [0.812, 9.672, 13.155], [2.025, 0.762, 9.924], [3.973, 8.956, 6.068], [7.305, 6.734, 11.975], [6.451, 1.424, 6.987], [7.893, 0.915, 10.137], [7.6, 2.505, 13.184], [10.213, 9.863, 7.546], [8.628, 7.296, 11.374], [3.388, 5.36, 13.719], [1.187, 9.284, 5.468], [5.502, 5.954, 9.711], [6.569, 1.307, 12.796], [9.506, 5.06, 7.8], [9.31, 6.238, 10.266], [0.529, 8.086, 13.329], [5.422, 9.258, 8.386], [1.712, 4.614, 7.525], [3.032, 2.526, 6.793], [6.487, 8.022, 6.337], [5.645, 2.652, 6.275], [3.964, 6.566, 9.867], [9.346, 2.083, 6.249], [3.34, 6.514, 8.366], [2.411, 8.58, 6.34], [6.914, 4.845, 7.534], [7.534, 0.006, 12.513], [8.411, 7.38, 8.072], [0.912, 10.034, 9.737], [8.434, 8.776, 10.618], [2.382, 5.744, 12.527], [0.404, 7.352, 8.469], [8.251, 6.157, 5.75], [1.647, 2.975, 7.548], [6.047, 0.08, 6.184], [1.828, 0.467, 13.157], [5.942, 1.275, 8.52], [6.594, 1.924, 9.913], [10.173, 9.781, 5.925], [4.648, 9.498, 9.767], [8.738, 3.546, 5.766], [3.544, 0.2, 9.7], [0.667, 8.96, 8.49], [5.839, 1.799, 11.383], [1.898, 1.056, 11.538], [4.029, 0.968, 16.152], [5.46, 4.39, 20.982], [2.005, 4.572, 23.129], [9.002, 4.566, 23.135], [0.253, 0.43, 22.837], [0.258, 7.155, 24.23], [7.309, 8.357, 20.417], [5.559, 9.638, 20.986], [7.256, 5.681, 22.85], [6.521, 8.173, 17.064], [7.256, 0.432, 22.844], [5.507, 6.012, 24.661], [0.237, 3.152, 22.646], [3.754, 1.902, 24.23], [8.772, 8.807, 16.904], [2.003, 0.762, 24.647], [5.611, 7.144, 20.659], [5.502, 3.2, 24.614], [2.022, 9.344, 21.005], [2.013, 8.455, 24.593], [3.772, 8.404, 22.642], [0.249, 1.904, 24.229], [5.142, 6.838, 17.454], [3.763, 7.157, 24.23], [0.1, 4.297, 18.956], [9.008, 8.453, 24.607], [0.608, 9.554, 18.877], [2.009, 6.016, 24.653], [1.996, 3.202, 24.596], [5.508, 9.817, 23.126], [0.108, 8.447, 20.476], [9.004, 0.757, 24.655], [3.757, 0.432, 22.835], [5.513, 8.454, 24.605], [7.238, 2.997, 20.456], [5.394, 0.506, 19.409], [5.508, 4.566, 23.138], [0.541, 6.764, 19.473], [3.774, 3.027, 20.565], [2.041, 4.282, 20.893], [5.488, 5.732, 19.254], [5.499, 0.757, 24.653], [8.953, 1.939, 20.35], [9.553, 6.256, 17.162], [7.252, 1.903, 24.237], [3.948, 4.328, 18.916], [9.004, 9.816, 23.128], [3.29, 6.801, 19.527], [9.011, 6.01, 24.659], [3.762, 3.153, 22.649], [2.123, 5.584, 17.082], [3.76, 5.679, 22.845], [2.048, 0.436, 19.428], [8.932, 9.6, 20.887], [7.56, 7.13, 15.549], [7.905, 2.321, 16.039], [8.995, 3.2, 24.613], [7.25, 3.15, 22.652], [2.006, 9.821, 23.122], [6.679, 9.519, 18.624], [0.254, 5.678, 22.844], [3.878, 8.334, 20.571], [2.006, 1.698, 20.97], [0.224, 2.882, 20.447], [8.977, 4.402, 20.974], [7.376, 7.065, 18.714], [8.915, 7.118, 20.7], [1.944, 5.34, 18.983], [3.743, 1.64, 19.007], [0.252, 8.403, 22.644], [7.26, 7.157, 24.236], [9.065, 5.676, 19.307], [7.262, 8.402, 22.647], [6.714, 1.842, 18.733], [5.653, 6.558, 13.704], [0.118, 7.744, 14.925], [9.019, 0.754, 17.989], [6.592, 4.419, 15.007], [5.277, 3.03, 16.818], [5.578, 0.943, 14.003], [9.382, 4.136, 14.49], [5.17, 9.159, 15.54], [1.424, 4.003, 15.135], [2.705, 7.982, 16.831], [1.183, 1.719, 13.889], [7.903, 3.39, 14.753], [3.75, 9.599, 18.996], [10.138, 2.935, 11.991], [5.495, 1.829, 20.934], [9.195, 7.429, 16.04], [7.201, 4.545, 19.026], [0.753, 1.773, 18.758]]}, "structure_after_r2SCAN": {"cell_angstrom": [10.5, 10.5, 30.0], "elements": "O O O O O O Si Si Si O O O Si O Si Si Si Si O O O O O Si O O O Si O O Si O O O Si O O O Si O O Si O O O O O Si Si O Si O O O O O Si O O Si O Si O Si Si Si O O Si O O O O Hf Hf O Hf Hf O O Hf O O O Hf O O O O O O O Hf O Hf O O O O O Hf Hf O O O Hf Hf Hf O Hf O Hf O O O Hf O Hf O O O O O Hf O O O O O Hf O O Hf O Hf O O O Hf O O Hf Hf O O Ba O Ba O Ba O O O Ba Ba O V O Ba O V O O", "tags": "1100110000001101000110000111010110110110110000010000101110000101010101111222211212222121212221212122212221121111211212122121111222121111111122121111111111111111111", "positions_angstrom": [[10.274, 7.694, 11.995], [1.349, 4.849, 12.783], [2.245, 6.961, 6.125], [9.739, 0.756, 5.339], [3.197, 5.926, 11.16], [5.914, 9.705, 10.786], [4.377, 3.445, 6.907], [8.325, 4.834, 6.687], [2.793, 5.748, 7.054], [3.972, 4.904, 6.274], [1.731, 2.239, 8.977], [9.006, 8.667, 5.666], [4.429, 0.903, 14.749], [3.128, 11.181, 13.749], [6.05, 4.673, 8.915], [7.487, 10.13, 11.003], [5.438, 9.182, 6.743], [8.047, 7.608, 6.464], [8.058, 1.578, 7.11], [2.094, 7.419, 13.212], [4.004, 8.141, 10.29], [2.16, 9.079, 7.876], [0.265, 2.458, 6.915], [9.608, 6.411, 8.698], [4.755, 3.789, 8.467], [6.986, 3.559, 9.701], [1.108, 9.828, 12.917], [2.006, 0.808, 9.911], [3.973, 8.956, 6.068], [7.589, 6.911, 12.116], [6.451, 1.424, 6.987], [7.896, 0.968, 10.114], [7.664, 2.867, 12.715], [10.213, 9.863, 7.546], [8.824, 7.417, 11.338], [3.776, 5.502, 13.8], [1.187, 9.284, 5.468], [5.486, 5.948, 9.722], [6.582, 1.662, 12.631], [9.506, 5.06, 7.8], [9.278, 6.209, 10.235], [0.702, 8.289, 13.158], [5.422, 9.258, 8.386], [1.712, 4.614, 7.525], [3.032, 2.526, 6.793], [6.487, 8.022, 6.337], [5.645, 2.652, 6.275], [3.943, 6.569, 9.891], [9.346, 2.083, 6.249], [3.34, 6.514, 8.366], [2.411, 8.58, 6.34], [6.914, 4.845, 7.534], [7.402, 0.22, 12.529], [8.411, 7.38, 8.072], [0.93, 10.048, 9.727], [8.499, 8.926, 10.666], [2.58, 5.825, 12.784], [0.404, 7.352, 8.469], [8.251, 6.157, 5.75], [1.647, 2.975, 7.548], [6.047, 0.08, 6.184], [1.659, 0.866, 13.028], [5.942, 1.275, 8.52], [6.616, 1.972, 9.851], [10.173, 9.781, 5.925], [4.658, 9.531, 9.772], [8.738, 3.546, 5.766], [3.531, 0.211, 9.746], [0.667, 8.96, 8.49], [5.75, 1.868, 11.218], [1.805, 1.352, 11.423], [4.204, 1.753, 16.099], [4.811, 5.385, 20.255], [1.334, 5.627, 22.363], [8.331, 5.621, 22.369], [-0.418, 1.486, 22.071], [-0.413, 8.211, 23.464], [6.646, 9.374, 19.732], [4.863, 10.712, 20.15], [6.585, 6.736, 22.084], [6.176, 8.905, 16.453], [6.585, 1.487, 22.078], [4.836, 7.067, 23.895], [-0.434, 4.208, 21.88], [3.083, 2.958, 23.464], [8.436, 9.391, 16.514], [1.332, 1.818, 23.881], [4.93, 8.181, 19.952], [4.831, 4.255, 23.849], [1.37, 10.366, 20.249], [1.342, 9.511, 23.827], [3.101, 9.46, 21.876], [-0.422, 2.959, 23.463], [4.74, 7.531, 16.642], [3.092, 8.213, 23.464], [-0.496, 5.29, 18.251], [8.338, 9.508, 23.841], [-0.083, 10.584, 18.17], [1.338, 7.071, 23.887], [1.326, 4.257, 23.83], [4.837, 10.872, 22.36], [-0.563, 9.467, 19.746], [8.334, 1.813, 23.889], [3.087, 1.487, 22.069], [4.842, 9.509, 23.839], [6.571, 3.932, 19.667], [4.699, 1.524, 18.398], [4.837, 5.622, 22.372], [-0.129, 7.786, 18.72], [3.118, 4.006, 19.806], [1.394, 5.314, 20.16], [4.842, 6.694, 18.611], [4.829, 1.812, 23.887], [8.326, 2.935, 19.593], [8.789, 6.784, 16.478], [6.581, 2.959, 23.471], [3.308, 5.322, 18.206], [8.333, 10.872, 22.362], [2.711, 7.849, 18.691], [8.34, 7.065, 23.893], [3.091, 4.208, 21.883], [1.493, 6.414, 16.413], [3.089, 6.735, 22.079], [1.37, 1.433, 18.667], [8.263, 10.639, 20.121], [7.218, 8.09, 14.794], [7.699, 3.344, 15.526], [8.325, 4.256, 23.847], [6.579, 4.206, 21.886], [1.335, 10.877, 22.356], [6.074, 10.413, 17.865], [-0.416, 6.733, 22.078], [3.234, 9.403, 19.802], [1.273, 2.706, 20.204], [-0.428, 3.876, 19.7], [8.326, 5.384, 20.237], [6.762, 7.948, 18.165], [8.294, 8.144, 20.037], [1.314, 6.384, 18.324], [2.992, 2.664, 18.264], [-0.419, 9.458, 21.878], [6.59, 8.213, 23.471], [8.439, 6.648, 18.666], [6.591, 9.457, 21.881], [6.13, 2.81, 17.929], [5.431, 7.43, 13.068], [-0.142, 8.286, 14.57], [8.368, 1.544, 17.372], [6.489, 5.247, 14.11], [4.921, 4.379, 15.935], [5.557, 1.688, 13.857], [9.25, 4.834, 13.846], [4.939, 9.874, 15.106], [0.648, 4.236, 15.502], [2.444, 8.739, 16.087], [0.734, 1.935, 13.716], [7.744, 4.156, 14.083], [3.028, 10.581, 18.172], [10.202, 3.411, 11.747], [4.818, 2.818, 20.042], [8.796, 8.104, 15.492], [6.533, 5.48, 18.289], [0.148, 2.8, 17.864]]}, "run_times": ["melt and quench of 2 cells with the learned potential PET-MAD, 64 runs (163 atoms): 2,195 to 5,053 s each on 4 vCPUs (AMD EPYC, Intel Xeon).", "r²SCAN relaxation, 128 runs (163 atoms): 127 to 901 s each on 16 vCPUs (AMD EPYC, Intel Xeon).", "HSE06 single point, 4 runs (163 atoms): 440 to 866 s each on 16 vCPUs (AMD EPYC, Intel Xeon)."]}